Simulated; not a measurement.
{"formula": "Ca2Rh3IrGa4", "space_group": "P-4m2", "property": "orbital make-up of the electronic states", "method": {"name": "r²SCAN, with Löwdin's projections of the states", "program": "our DFT code", "known_error": "In our tests on 61 crystals, our DFT code and VASP agreed within 0.05 eV on a centre and 1 point on a share nine times in ten, but another choice of orbitals often changes a share by 10 to 60% of itself, and typically moves a centre by 0.1 eV, or by 0.3 for an early metal's d and 0.7 for a metal's p."}, "notes": ["Our DFT code projects the states on free atoms' orbitals, made orthogonal by Löwdin's method, and our own script averages over energy, so counts and shares are approximate.", "A shell's centre is the mean energy of the middle 80% of its filled states, over all its element's atoms, and its marks are the means around their 10% and 90% points. Its count includes its share of the bonds, so a formally empty shell has one too.", "Energies are from the Fermi level, and states are counted down to −12 eV, or −17 for Ga 4s and Ga 4p. A shell may have gaps between its marks, so its centre is a mean and needn't be a level. Weight in a distant band can pull a mark far out, and the centre too.", "Densities of states are of both spins, and are converged to about 5%, except beside narrow peaks and in dips. Those at the Fermi level are averaged over about 0.1 eV, so beside a steep edge they take in its tail.", "The rest of the states lies in shells that aren't named, such as most elements' outer s, or in no orbital, as between the atoms. Most metals' empty p shells aren't projected on, so their neighbours' counts and shares take in part of that weight.", "The empty d shell of Ca is projected on for the shares, and not for the counts.", "The d shell of Ca is wide enough to take in part of the neighbours' states, so its weight at the Fermi level can be too high.", "These states are calculated without spin–orbit coupling, which would split Ir 5d."], "values": {"filled_shells": {"Rh 4d": {"electrons_per_atom": 8.5, "centre_eV": -2.34, "lower_mark_eV": -4.1, "upper_mark_eV": -1.1}, "Ir 5d": {"electrons_per_atom": 8.2, "centre_eV": -2.39, "lower_mark_eV": -4.4, "upper_mark_eV": -1.0}, "Ga 4s": {"electrons_per_atom": 1.2, "centre_eV": -6.83, "lower_mark_eV": -8.5, "upper_mark_eV": -2.8}, "Ga 4p": {"electrons_per_atom": 2.2, "centre_eV": -3.07, "lower_mark_eV": -5.9, "upper_mark_eV": -0.7}}, "states_at_the_fermi_level_per_eV_per_atom": 0.33, "mean_states_per_eV_per_atom_in_ranges_from_the_fermi_level": {"−1.5 to 0 eV": 0.65, "−0.3 to 0 eV": 0.35, "0 to 0.3 eV": 0.33, "0 to 1.5 eV": 0.41}, "shares_at_the_fermi_level_percent": {"Ga 4p": 36, "Rh 4d": 31, "Ca 3d": 10, "Ir 5d": 8, "Ga 4s": 6, "the rest": 8}, "states_at_the_fermi_level_per_eV_per_atom_of_its_element": {"Ca 3d": 0.16, "Rh 4d": 0.35, "Ir 5d": 0.28, "Ga 4s": 0.053, "Ga 4p": 0.3}}, "structure": {"cell": {"a": 4.286, "c": 9.846}, "sites": [["Ca", "2g", 0, 0.5, 0.2355], ["Rh", "1a", 0, 0, 0], ["Rh", "2g", 0, 0.5, 0.6241], ["Ir", "1b", 0.5, 0.5, 0], ["Ga", "1c", 0.5, 0.5, 0.5], ["Ga", "1d", 0, 0, 0.5], ["Ga", "2g", 0, 0.5, 0.8748]], "relaxed_in": "r²SCAN", "starting_structure": "a calculated one from the Alexandria database"}, "ground_state": {"method": "r²SCAN", "program": "our DFT code", "energy_above_hull_meV_per_atom": 16, "magnetic_order": "none"}, "notes_on_the_results": {"notes": ["Within 1.5 eV of the Fermi level the density of states, per eV and atom and averaged over about 0.1 eV, is highest (1.64) at the lower end of that range. Within 1.5 eV of the Fermi level it is lowest (0.32) at +0.10 eV."]}, "run_times": {"this_property": ["Our DFT code, r²SCAN single point with density of states, 2 runs (10 atoms, 256 k-points, 1,575-point k-mesh for the density of states): 25 to 28 s each on 16 vCPUs (AMD EPYC).", "Of these, the runs added for the analysis of the shells (methods run: r²SCAN) used 7.5 vCPU-minutes.", "Of these, the runs added for the analysis of the Fermi level (methods run: r²SCAN) used 6.7 vCPU-minutes.", "A calculation may also rest on runs that weren't added for it."]}}